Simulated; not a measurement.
{"property": "binding of a point defect to a dislocation", "host": "Si", "host_structure": "diamond-cubic", "dislocation": "perfect 60° dislocation", "burgers_vector": "1/2⟨110⟩, 3.85 Å long", "line": "⟨110⟩", "glide_plane": "{111}", "form": "glide set, with a 5/7 ring and its core atoms paired along the line (rings as seen along the line)", "defect": "interstitial Na", "series": ["Interstitials at the perfect 60° dislocation (glide set) in Si, by defect", "Interstitial Na at the dislocations of Si, by dislocation", "Interstitial Na at the perfect 60° dislocation (glide set) in diamond-cubic elements, by host"], "definition": "The defect's energy in the perfect crystal less that at its best place found at the core, each over the same cell without it, so that a positive value means attraction. The defect is defined by the atoms added and removed, and may take any shape. The main value has the Fermi level at the middle of each method's own gap, and on each side the charge that HSE06 makes stable there, among those found. The cores' own bands keep their filling.", "cell": "A periodic cell of 576 atoms, 15.4 Å long along the line, has two straight dislocations of opposite sign. Each lies 18 Å from the nearest other, and the cell was strained to cancel its mean stress, except along the line. They were begun undissociated, and the cell is too small for widely split partials. One dislocation takes the defect.", "method": "Plane-wave PAW DFT in our DFT code, at 0 K, with no vibrations or spin–orbit coupling. Every run has a cutoff of 330 eV (the middle of its fade, and below the program's default for many elements) and Gaussian smearing of 0.01 eV. r²SCAN relaxed the structures, at its own lattice. The values in HSE06 and a dielectric-dependent r²SCAN hybrid (8.5% exact exchange, which is 1/ε∞ in r²SCAN) are single points on those. Each supercell's energy follows our DFT code's search for lower electronic states, magnetic ones included. The reference is a perfect supercell of 576 atoms with the same length along the line. Forces are under 0.02 eV/Å, at the k-point (¼, ¼, ¼). Charged cells have Kumagai and Oba's correction, with r²SCAN's static permittivity (a mean of 11.7), and the two cells are aligned by the potential at the atoms farthest from the cores. A charge counts only where our own test finds its carriers bound to the defect, and not spread through the cell or along a core. A carrier that only a hybrid's own relaxation would trap is missed.", "search": "At the core the learned potential PET-MAD made 96 relaxations, from unlike hollows and other places and from random leaps. At each charge of the main search another learned potential relaxed 76 starts. In 32 more in all, the interstitial had changed places with a near atom. DFT relaxed 4 structures: the lowest of those, and at other charges its own lowest. The perfect crystal was searched likewise, with 2 in DFT.", "known_errors": "This kind of calculation missed its small check against measurements. In Si, r²SCAN binds neutral O 44% and neutral B 90% more strongly than measured, and neutral Au 53% more weakly, though measurements average over sites. A weaker check of sites, mostly against images of nitride alloys, passed with 9 of 10: in eight cases in GaN, AlN and diamond (four from one experiment) r²SCAN puts the solute on the observed side of the core, as its size alone would, and in GaN it picks the dislocation that gathers more Al, but not the one that gathers more Mg. Binding energies in other hosts, and the charge levels, are unchecked. In 15 repeats, a cell with 1.8 times the atoms changed r²SCAN's binding by 0.025 eV (3%) on average, and by up to 0.08 eV (20%) for a charged dopant in GaAs. In 5, a longer line changed it by 0.016 eV (1%) on average. In 29 random cases, two searches from different seeds, one twice as wide and neither with exchanges of atoms, gave main values within 0.05 eV in 25. For a vacancy and an interstitial in SiC they differed by 0.6 and 0.7 eV (19 and 66%). In 6 cases the energy at some charge differed by over 0.1 eV, so the other charges and the levels are less sure. On 67 bindings in 14 semiconductors, r²SCAN in VASP differed by 0.024 eV (2%) on average, and at most by 0.18 eV (43%), for Cu in InP. That leaves out five in which VASP ended in another spin state, and those in which it gave no value. In 58 tests of r²SCAN, PBEsol and RPBE on small cells, these settings gave forces within 0.5% of those at 600 eV with the default cores.", "doubts": ["Some of these results are doubtful; see the notes after them."], "charge": {"at_the_core": 1, "in_the_perfect_crystal": 1}, "binding_energy_eV": {"r²SCAN": 1.96, "HSE06": 1.92, "dielectric-dependent r²SCAN hybrid": 1.95}, "agreement": "All find attraction. They span 0.04 eV, or 2% of their mean size.", "by_charge": {"+1": {"r²SCAN at the core": "12 Si at 2.81–3.37 Å, 0.0 μB", "r²SCAN in the perfect crystal": "10 Si at 2.51–2.78 Å, 0.0 μB", "binding_eV": {"r²SCAN": 1.96, "HSE06": 1.92}}, "0": {"r²SCAN at the core": "leaves electrons in a band", "r²SCAN in the perfect crystal": "leaves electrons in a band"}}, "charge_levels": {"about": "Transitions between the charges that count, in eV above the perfect crystal's valence edge, so with no shallow, hydrogen-like ones. HSE06 has only the charges that r²SCAN makes stable in or near its gap, at the core or in the crystal. The core's are given only within the window in which the clean core stays neutral, as judged by the clean array's bands and by opening a bond to trap two carriers.", "r²SCAN": {"crystal's_gap": 0.77, "in_the_perfect_crystal": "none found", "window": [0.21, 0.34], "at_the_core": "none found", "binding_eV_with_the_Fermi_level_at_the_window's_ends": [1.96, 1.96]}, "HSE06": {"crystal's_gap": 1.15, "in_the_perfect_crystal": "none found", "window": [0.23, 0.73], "at_the_core": "none found", "binding_eV_with_the_Fermi_level_at_the_window's_ends": [1.92, 1.92]}}, "by_place": {"about": "r²SCAN's binding at each unlike place that it relaxed, with the charge +1 there and in the perfect crystal.", "columns": ["x from the core's middle (Å)", "y", "the clean site's volume (% over the crystal's)", "nearest atoms", "binding (eV)"], "rows": [[-0.4, -0.8, 6.6, "12 Si at 2.81–3.37 Å", 1.96], [0.4, -1.8, 9.1, "10 Si at 2.62–3.15 Å", 1.31], [0.5, -1.9, 6.7, "11 Si at 2.66–3.24 Å", 1.28]]}, "structures_in_r²SCAN": {"about": "Of the main states. Atoms are given in Å from the guest, with z along the line, and at the core y normal to {111}. The crystal's nearest neighbours are 2.36 Å apart. An interstitial's clean site is the six nearest atoms of the clean cell. A Löwdin charge depends on its basis, and suits only a comparison of the two places.", "clean_core": {"period_ang": 7.7, "in_7.70_ang_of_line": {"rings_of_3_4_5_or_7_atoms": {"5": 5, "7": 6}, "atoms_without_their_four_usual_neighbours": {}}, "shortest_and_longest_bonds_ang": {"Si–Si": [2.28, 2.54]}, "least_and_greatest_bond_angle_deg": [91, 138]}, "at_the_core": {"ang_from_the_core's_middle": 0.9, "side": "away from the extra half-plane (stretched)", "clean_site's_Voronoi_volume_percent_over_the_crystal's": 6.6, "electron's_potential_energy_at_the_clean_site_over_the_far_atoms'_eV": -0.16, "nearest_atoms": "12 Si at 2.81–3.37 Å", "host_atoms_that_moved_over_0.3_bonds": 0, "Lowdin_charge_e": 0.77, "moment_added_to_the_cell_muB": 0.0, "charge_correction_eV": 0.07, "atoms": ["Na 0.00 0.00 0.00", "Si -2.04 0.11 1.92", "Si 2.03 1.18 -1.63", "Si 2.90 0.13 0.35", "Si -0.16 1.33 2.62", "Si -2.06 0.14 -2.11", "Si -0.16 -2.94 0.15", "Si -0.16 1.35 -2.72", "Si -1.45 -2.20 -1.85", "Si 2.31 -2.22 0.35", "Si -3.15 0.91 -0.14", "Si -1.45 -2.23 2.04", "Si 2.14 1.08 2.38", "Si -0.51 3.41 1.49"]}, "in_the_perfect_crystal": {"nearest_atoms": "10 Si at 2.51–2.78 Å", "host_atoms_that_moved_over_0.3_bonds": 0, "Lowdin_charge_e": 0.76, "moment_added_to_the_cell_muB": 0.0, "charge_correction_eV": 0.07, "atoms": ["Na 0.00 0.00 0.00", "Si 1.18 -0.84 -2.04", "Si 1.18 -0.84 2.04", "Si 0.00 2.51 0.00", "Si -2.36 -0.84 0.00", "Si -2.27 1.60 0.00", "Si 1.14 1.60 -1.96", "Si -1.13 -1.61 -1.96", "Si 1.14 1.60 1.96", "Si -1.13 -1.61 1.96", "Si 2.27 -1.61 0.00"]}}, "notes_on_the_results": {"doubts": ["In r²SCAN the clean cell would itself take up charge at that Fermi level, so the neutral line isn't the true reference there."]}, "run_times": ["r²SCAN relaxation of the host alone in the dipole's cell, with a search for lower electronic states, in our DFT code (576 atoms): 521 s on 32 vCPUs (Intel Xeon).", "a search of a defect's sites and shapes, with the learned potential PET-MAD, 2 runs (576 atoms): 329 to 487 s each on 16 vCPUs (AMD EPYC).", "r²SCAN relaxation of the defect in the dipole's cell, with a search for lower electronic states, in our DFT code, 4 runs (577 atoms): 26 to 49 s each on one H100.", "relaxations with a learned potential, and not DFT, 10 runs (577 atoms): 3 to 19 s each on one shared H100.", "HSE06 single point of the defect in the dipole's cell, with a search for lower electronic states, in our DFT code (577 atoms): 48 s on one H100.", "HSE06 single point of the host alone in the dipole's cell, with a search for lower electronic states, in our DFT code (576 atoms): 46 s on one H200.", "r²SCAN relaxation of carriers that the clean core traps, in the dipole's cell, with a search for lower electronic states, in our DFT code, 2 runs (576 atoms): 480 to 506 s each on 32 vCPUs (AMD EPYC).", "dielectric-dependent r²SCAN hybrid single point of the defect in the dipole's cell, with a search for lower electronic states, in our DFT code (577 atoms): 61 s on one H100.", "dielectric-dependent r²SCAN hybrid single point of the host alone in the dipole's cell, with a search for lower electronic states, in our DFT code (576 atoms): 60 s on one H200.", "r²SCAN relaxation of the host alone in the perfect supercell, with a search for lower electronic states, in our DFT code (576 atoms): 321 s on 32 vCPUs (AMD EPYC).", "r²SCAN relaxation of the defect in the perfect supercell, with a search for lower electronic states, in our DFT code, 2 runs (577 atoms): 25 to 33 s each on one H100.", "HSE06 single point of the defect in the perfect supercell, with a search for lower electronic states, in our DFT code (577 atoms): 47 s on one H100.", "HSE06 single point of the host alone in the perfect supercell, with a search for lower electronic states, in our DFT code (576 atoms): 47 s on one H100.", "dielectric-dependent r²SCAN hybrid single point of the defect in the perfect supercell, with a search for lower electronic states, in our DFT code (577 atoms): 60 s on one H100.", "dielectric-dependent r²SCAN hybrid single point of the host alone in the perfect supercell, with a search for lower electronic states, in our DFT code (576 atoms): 56 s on one H200."]}